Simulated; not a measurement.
{"formula": "LaRuC2", "space_group": "Cmcm", "property": "relaxed structure and formation energy", "method": {"name": "r²SCAN", "program": "dft", "known_error": "On alloys and other crystals with few anions or none in our tests, it missed measured formation enthalpies by 0.05 eV per atom and volumes by 1.5% on average. Its competing phases and elements may have used any of our builds. Put on one zero, their energies agreed within 0.13 meV per atom in nine of ten, but about one magnetic run in fifty ended in another state."}, "notes": ["A learned potential took the relaxation's first steps, and DFT finished it. No distortion of lower symmetry was looked for, except any that an order of spins or orbitals brings, so the crystal may be unstable against one.", "The hull is built from a list of measured and predicted phases of these elements, in the same method. Most of those were relaxed by a learned potential and then loosely by DFT, which in a few left the potential's cell as it was.", "In our tests the cohesive energies of 22 transition metals missed by 0.4 eV per atom on average, and a compound carries its elements' errors in proportion.", "The states at the Fermi level are averaged over about 0.1 eV.", "The formation energy is relative to double hcp La, hcp Ru and graphite.", "Our list of phases has no other structure of this formula, so none was compared."], "structure": {"cell": {"a": 4.363, "b": 9.854, "c": 5.335}, "sites": [["La", "4c", 0, 0.3182, 0.25], ["Ru", "4a", 0, 0, 0], ["C", "8g", 0.156, 0.5787, 0.25]], "relaxed_in": "r²SCAN", "before_relaxation": {"source": "a guess, made by putting other elements into another crystal's structure, and relaxing or resizing it with learned potentials", "space_group": "Cmcm", "cell": {"a": 4.362, "b": 9.868, "c": 5.425}, "sites": [["La", "4c", 0, 0.3146, 0.25], ["Ru", "4a", 0, 0, 0], ["C", "8g", 0.1549, 0.5727, 0.25]]}}, "values": {"formation_energy_eV_per_atom": -0.266, "energy_above_hull_meV_per_atom": 26, "cohesive_energy_eV_per_atom": 6.63, "band_gap_eV": 0.0, "states_at_fermi_level_per_eV_per_atom": 0.51, "unenhanced_sommerfeld_coefficient_mJ_per_K2_per_mol_of_atoms": 1.21, "density_g_per_cm3": 7.64, "volume_Å3_per_atom": 14.34, "magnetic_order": "none", "dimensions_of_bonding": 3, "is_polar": false, "nearest_neighbours_Å": {"C–C": 1.36, "Ru–C": 2.15, "La–C": 2.66}, "neighbours": {"La": "8 C (2 at 2.66, 2 at 2.80 and 4 at 2.93 Å), 6 Ru (4 at 3.12 and 2 at 3.41 Å) and 4 La at 3.70 Å [2 more C at 3.71 Å]", "Ru": "4 C at 2.15 Å, 2 Ru at 2.67 Å and 6 La (4 at 3.12 and 2 at 3.41 Å)", "C": "1 C at 1.36 Å, 2 Ru at 2.15 Å and 4 La (1 at 2.66, 1 at 2.80 and 2 at 2.93 Å)"}, "lowest_mixture_of_other_formulas": [{"formula": "La11Ru12C18", "space_group": "I-43m", "share_of_atoms": 0.854, "formation_energy_eV_per_atom": -0.315, "structure_is_by_analogy": true}, {"formula": "LaC4", "space_group": "C2/m", "share_of_atoms": 0.104, "formation_energy_eV_per_atom": -0.221, "structure_is_from": "our own calculations"}, {"formula": "C", "share_of_atoms": 0.042}], "energy_above_that_mixture_meV_per_atom": 26}, "notes_on_the_results": {"notes": ["Through its 8 C, La shares faces with 2 La, edges with 6 La and 6 Ru, and corners with 4 La and 4 Ru. Through its 4 C, Ru shares edges with 6 La and 2 Ru, and corners with 4 La.", "The relaxed crystal is itself among the listed phases, one built by analogy with a form of GdRuC₂.", "No lower state came from starting with parallel or opposed spins."]}, "run_times": {"relaxation_and_ground_state": ["The learned potential PET-MAD, first guess at the structure, which DFT may not use (8 atoms): 11 s on 4 vCPUs (Intel Xeon).", "r²SCAN single point, 9 runs (8 atoms): from 7 s (300 k-points, light settings) to 19 s (300 k-points, spin-polarised, light settings) on 4 vCPUs (AMD EPYC), summing to 1.8 min.", "r²SCAN single point, 4 runs (16 atoms, spin-polarised, light settings): from 9 s (150 k-points) to 11 s (160 k-points) on 16 vCPUs (AMD EPYC), summing to 40 s.", "r²SCAN relaxation (8 atoms, 320 k-points, 7 steps): 9 s on 16 vCPUs (AMD EPYC).", "r²SCAN single point with band energies (8 atoms, 384 k-points, bands at 330 k-points): 8 s on 16 vCPUs (AMD EPYC).", "Together these used 23 vCPU-minutes."]}}